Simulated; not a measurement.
{"formula": "Ni2SbTe2", "space_group": "P6_3/mmc", "property": "phonon-limited electrical resistivity", "method": {"name": "Harmonic phonons and their coupling to the electrons by linear response in r²SCAN, without spin–orbit coupling, and then the Boltzmann equation, whose result our own script scales to the converged plasma energy", "program": "dft", "known_error": "In our tests it gave 0.35 to 1.6 times the measured resistivities of 37 compounds, and typically 0.85 times."}, "notes": ["The mesh of phonons stands for a supercell 12 Å wide. The electrons' smearing of 0.4 eV, with which the phonons were calculated, can hide a weak charge-density wave. For the sums over the Fermi surface, the phonons and their coupling were interpolated onto a much denser mesh.", "The resistivity that is given without an axis is the inverse of the conductivity's mean over directions, the mean free path is a mean too, and the plasma energy a root mean square.", "The wire is a square one along the best of three directions at right angles, whose walls scatter every electron diffusely. Wires in other directions may differ: in our two tests on cubic metals, they gave up to 7% more in NiAl, and about twice as much in ReO₃.", "Spin fluctuations are left out, and if they are strong here they would add to the resistivity.", "In our tests on 20 superconductors, λ in r²SCAN was typically 1.5 times the value inferred from experiment."], "caution": "Some of these results are doubtful; see the notes after them.", "structure": {"cell": {"a": 3.889, "c": 15.902}, "sites": [["Ni", "4e", 0, 0, 0.1675], ["Sb", "2c", "1/3", "2/3", 0.25], ["Te", "4f", "1/3", "2/3", 0.5914]], "relaxed_in": "r²SCAN+rVV10", "starting_structure": "a measured one from the Crystallography Open Database"}, "values": {"resistivity_300K_microohm_cm": 31, "resistivity_by_axis_300K_microohm_cm": {"a": 23, "c": 87}, "resistivity_rise_300K_percent_per_K": 0.35, "resistivity_77K_microohm_cm": 5.8, "resistivity_of_8nm_wire_along_best_of_three_axes_300K_microohm_cm": 39, "current_weighted_mean_free_path_300K_nm": 7.7, "drude_lifetime_300K_fs": 14, "electronic_thermal_conductivity_by_wiedemann_franz_300K_W_per_m_K": 24, "plasma_energy_eV": 3.4, "plasma_energy_by_axis_eV": {"a": 3.9, "c": 2.0}, "root_mean_square_fermi_speed_1e6_m_per_s": 0.47, "states_of_both_spins_at_fermi_level_per_eV_per_atom": 0.44, "electron_phonon_coupling_lambda": 0.32, "transport_electron_phonon_coupling": 0.33, "phonon_energy_below_which_half_of_the_transport_coupling_lies_meV": 12, "phonon_energy_below_which_half_of_the_resistivity_at_77K_lies_meV": 10}, "ground_state": {"method": "r²SCAN+rVV10", "program": "dft", "energy_above_hull_meV_per_atom": 0, "magnetic_order": "none"}, "notes_on_the_results": {"notes": ["The values aren't for the structure given, but for the one to which it relaxes again in r²SCAN without dispersion forces, where its volume is 4.2% larger and its cell's proportions change by 4%.", "In μΩ cm, the resistivity is 1207 times the transport coupling, λ_tr, over the square of the plasma energy in eV, times 0.97 for how fully 300 K excites the phonons, and times 0.92 for the rest: the current favours the states that scatter least, and the bands change within kT of the Fermi level. The rise with temperature and the value at 77 K are by Ziman's formula, which at 77 K lay 10 to 80% above the full Boltzmann equation in our tests.", "The mean free path isn't scaled to the converged plasma energy, and its convergence with the mesh for the Fermi surface wasn't checked. With an eighth of the points on the mesh for the Fermi surface, the resistivity comes out 2% lower, and changes by up to 4% along single directions, and the wire's differs by 1%. The full mesh's density of states is within 3% of the converged one. The phonons' own mesh wasn't refined. The phonons were calculated directly at none of the wavevectors that would double the primitive cell, so an instability there could be missed."]}, "run_times": {"this_property": ["r²SCAN single point (10 atoms, 72 k-points): 10 s on 4 vCPUs (Intel Xeon).", "r²SCAN relaxation, 2 runs (10 atoms): 13 s (300 k-points, 6 steps) and 18 s (507 k-points, 3 steps) on 16 vCPUs.", "r²SCAN DFPT electron–phonon coupling with its ground state, Boltzmann resistivity and Eliashberg equations (10 atoms, 243 k-points, 9-point q-mesh, 4,608-point fine k- and q-mesh): 27 min on 60 vCPUs (Intel Xeon).", "Together these used 27 vCPU-hours."]}}